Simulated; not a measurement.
{"formula": "YTa3O9", "space_group": "P2_1/m", "property": "spin–orbit splittings at the band edges", "method": {"name": "r²SCAN with spin–orbit coupling", "program": "dft", "known_error": "In our tests on 11 semiconductors with no atom heavier than tellurium, r²SCAN's split-off energies were typically 5% under the measured ones (in Carrier and Wei, arXiv:cond-mat/0403409), while its gaps are usually too narrow, and its spin splittings have had only one test against measurement (Sakano et al., arXiv:1205.3005)."}, "notes": ["The bands, and so the gap, were made self-consistent with spin–orbit coupling, with no atom moved.", "The crystal has an inversion, which with time reversal keeps every level twofold, so no band's spins are split.", "Coordinates of k are in the reciprocal axes of the conventional cell.", "The remaining notes are on the crystal's structure and ground state.", "In a wide-gap oxide of Ti, V, Nb, Ta, Mo or W, the gap in r²SCAN is typically 0 to 15% below the measured edge of absorption, by our tests."], "caution": "The crystal's structure or ground state is in some doubt; see the notes after the results.", "values": {"r²SCAN_gap_without_the_coupling_eV": 3.91, "r²SCAN_gap_with_the_coupling_eV": 3.86, "valence_top_at": "Γ", "conduction_bottom_at": "zone-boundary point k = (0, 0, 0.5)", "valence_spin_splitting_meV": 0, "valence_spin_splitting_coefficient_α_eV_Å": 0, "conduction_spin_splitting_meV": 0, "conduction_spin_splitting_coefficient_α_eV_Å": 0}, "structure": {"cell": {"a": 5.261, "b": 7.449, "c": 8.22, "beta": 92.45}, "sites": [["Y", "2e", 0.0339, 0.25, 0.435], ["Ta", "2a", 0, 0, 0], ["Ta", "4f", 0.4724, 0.0076, 0.6977], ["O", "2e", 0.0994, 0.25, 0.979], ["O", "2e", 0.3358, 0.25, 0.6547], ["O", "2e", 0.4232, 0.25, 0.3125], ["O", "4f", 0.148, 0.5642, 0.7843], ["O", "4f", 0.2589, 0.5428, 0.467], ["O", "4f", 0.3254, 0.556, 0.1196]], "relaxed_in": "r²SCAN", "starting_structure": "a calculated one from the Materials Project"}, "ground_state": {"method": "r²SCAN", "program": "dft", "energy_above_hull_meV_per_atom": 1, "magnetic_order": "none"}, "notes_on_the_results": {"notes": ["Without the coupling, neither edge is a threefold level that lies clear of the other bands, so no split-off energy is given.", "The remaining notes are on the crystal's structure and ground state.", "Learned potentials relaxed some other structures of this formula and put them higher, and DFT didn't calculate them, so one may still be lower."]}, "run_times": {"this_property": ["r²SCAN+SOC single point with band energies (26 atoms, 36 k-points, with a search for the band edges over many further k-points): 10 min on 16 vCPUs (AMD EPYC)."]}}